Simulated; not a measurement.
{"formula": "LiAg2Sn", "space_group": "Fm-3m", "property": "Bader charges", "method": {"name": "r²SCAN, with Bader's analysis of the density", "program": "our DFT code", "known_error": "In our tests on over 100 crystals, our DFT code's and VASP's mean charges of an element differed by 0.01 e in the median, and by about 0.3 e at most, in perchlorates, where our DFT code's match a calculation with all the electrons."}, "notes": ["A Bader charge is not an oxidation state: in a salt it's usually smaller, and in an alloy it also counts how the atoms share the space.", "Our own script averages the atoms' charges, and gives any maximum of the density on a bond between two like atoms of a non-metal or metalloid to those atoms.", "Electrons between the atoms, as in an electride, count as an atom's unless the density has a maximum there.", "The values leave out spin–orbit coupling."], "caution": "The crystal's structure or ground state is in some doubt; see the notes after the results.", "structure": {"cell": {"a": 6.619}, "sites": [["Li", "4a", 0, 0, 0], ["Ag", "8c", 0.25, 0.25, 0.25], ["Sn", "4b", 0.5, 0.5, 0.5]], "relaxed_in": "r²SCAN", "starting_structure": "a measured one from the Crystallography Open Database"}, "values": {"mean_charges_e": {"Li": 0.87, "Ag": -0.42, "Sn": -0.03}, "mean_basin_volumes_Å3": {"Li": 3.7, "Ag": 22.6, "Sn": 23.6}}, "ground_state": {"method": "r²SCAN", "program": "our DFT code", "energy_above_hull_meV_per_atom": 10, "magnetic_order": "none"}, "notes_on_the_results": {"notes": ["The remaining notes are on the crystal's structure and ground state.", "Learned potentials relaxed some other structures of this formula and put them higher, and DFT didn't calculate them, so one may still be lower."]}, "run_times": {"this_property": ["Our DFT code, r²SCAN single point with Bader charges (4 atoms, 14×14×14 k-mesh): 9 s on 4 vCPUs (AMD EPYC)."]}}